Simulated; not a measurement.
{"formula": "SrCd3Cl8", "space_group": "R-3m", "property": "Bader charges", "method": {"name": "r²SCAN+rVV10, with Bader's analysis of the density", "program": "our DFT code", "known_error": "In our tests on over 100 crystals, our DFT code's and VASP's mean charges of an element differed by 0.01 e in the median, and by about 0.3 e at most, in perchlorates, where our DFT code's match a calculation with all the electrons."}, "notes": ["A Bader charge is not an oxidation state: in a salt it's usually smaller, and in an alloy it also counts how the atoms share the space.", "Our own script averages the atoms' charges, and gives any maximum of the density on a bond between two like atoms of a non-metal or metalloid to those atoms.", "The remaining notes are on the crystal's structure and ground state.", "The gap of a halide in r²SCAN+rVV10 is typically 25 to 35% too narrow, by our tests."], "structure": {"cell": {"a": 7.949, "c": 17.243}, "sites": [["Sr", "3a", 0, 0, 0], ["Cd", "9e", 0.5, 0, 0], ["Cl", "6c", 0, 0, 0.2504], ["Cl", "18h", 0.1542, 0.8458, 0.5838]], "relaxed_in": "r²SCAN+rVV10", "starting_structure": "a calculated one from the Alexandria database"}, "values": {"mean_charges_e": {"Sr": 1.62, "Cd": 1.22, "Cl": -0.66}, "mean_basin_volumes_Å3": {"Sr": 18.2, "Cd": 16.2, "Cl": 30.6}}, "ground_state": {"method": "r²SCAN+rVV10", "program": "our DFT code", "energy_above_hull_meV_per_atom": 48, "magnetic_order": "none"}, "run_times": {"this_property": ["Our DFT code, r²SCAN+rVV10 single point with Bader charges (12 atoms, 5×5×5 k-mesh): 32 s on 4 vCPUs (Intel Xeon)."]}}